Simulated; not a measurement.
{"formula": "La2(CN2)NCl", "space_group": "Cmmm", "property": "electric field gradients and quadrupole couplings", "method": {"name": "r²SCAN", "program": "dft", "known_error": "In our tests on 74 crystals, 83 quadrupole couplings of various elements lay typically 10% from the measured ones, and within 25% four times in five, though small ones can be far off."}, "notes": ["The gradients are for atoms at rest. Vzz is the tensor's principal value of largest size. A coupling is the size of eQVzz/h, for the isotope's tabulated quadrupole moment Q (Stone, IAEA, INDC(NDS)-0833, 2021). A site's number counts its element's sites in the structure's order.", "The remaining notes are on the crystal's structure and ground state.", "The gap in r²SCAN is typically 20 to 30% too narrow, by our tests."], "structure": {"cell": {"a": 9.632, "b": 13.447, "c": 3.945}, "sites": [["La", "4g", 0.2116, 0, 0], ["La", "4j", 0, 0.3619, 0.5], ["C", "4e", 0.25, 0.25, 0], ["N", "4h", 0.3441, 0, 0.5], ["N", "8p", 0.1729, 0.3225, 0], ["Cl", "4j", 0, 0.1227, 0.5]], "relaxed_in": "r²SCAN", "starting_structure": "a measured one from the Crystallography Open Database"}, "values": {"sites": {"La1": {"Vzz_1e21_V_per_m2": -15.5, "asymmetry": 0.36, "isotope": "139La", "quadrupole_coupling_size_MHz": 77.3, "highest_NQR_line_MHz": 16.3}, "La2": {"Vzz_1e21_V_per_m2": -9.35, "asymmetry": 0.51, "isotope": "139La", "quadrupole_coupling_size_MHz": 46.6, "highest_NQR_line_MHz": 9.71}, "C": {"Vzz_1e21_V_per_m2": -4.0, "asymmetry": 0.05}, "N1": {"Vzz_1e21_V_per_m2": 0.89, "asymmetry": 0.15, "isotope": "14N", "quadrupole_coupling_size_MHz": 0.442, "highest_NQR_line_MHz": 0.348}, "N2": {"Vzz_1e21_V_per_m2": 1.48, "asymmetry": 0.34, "isotope": "14N", "quadrupole_coupling_size_MHz": 0.734, "highest_NQR_line_MHz": 0.612}, "Cl": {"Vzz_1e21_V_per_m2": 1.47, "asymmetry": 0.06, "Vzz_axis": "along c", "isotope": "35Cl", "quadrupole_coupling_size_MHz": 2.91, "highest_NQR_line_MHz": 1.45}}}, "ground_state": {"method": "r²SCAN", "program": "dft", "energy_above_hull_meV_per_atom": 0, "magnetic_order": "none"}, "notes_on_the_results": {"notes": ["By Löwdin's projections, Cl's p orbital along the axis of Vzz holds 1.84 electrons, and the two across it 1.84 each on average. These counts move charge from anions to cations, so they compare only between sites with like neighbours, and to about 0.03 electron. In our tests an imbalance of under 0.2 electron followed the gradient poorly."]}, "run_times": {"this_property": ["r²SCAN single point with electric field gradients (14 atoms, 150 k-points): 16 s on 4 vCPUs (AMD EPYC).", "r²SCAN single point (14 atoms, 150 k-points): 24 s on 4 vCPUs (AMD EPYC).", "Together these used 2.7 vCPU-minutes."]}}